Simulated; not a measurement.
{"property": "capture of carriers at a defect's level", "host": "β-Si₃N₄", "formula": "Si3N4", "space_group": "P6_3/m", "defect": "Ge on a site of Si next to a vacancy of N", "symbol": "Ge_Si–v_N", "level": "(+3/+2)", "lies_on": "site 1 of N's 2 kinds (3 Si at a mean 1.73 Å in the crystal)", "series": ["Capture at the levels of Ge_Si–v_N in β-Si₃N₄", "Capture at the (+3/+2) level of Ge_Si in β-Si₃N₄, alone and with a neighbouring defect", "Capture at the (+3/+2) level of v_N in β-Si₃N₄, alone and with a neighbouring defect"], "method": "Every value is calculated by DFT, and not measured, in our plane-wave PAW DFT code. Each is under its method's name: the screened hybrid HSE06; DD-r²SCAN, which is r²SCAN with a share of 1/ε∞ = 0.248 of unscreened exact exchange; the middle-range hybrid HISS; or plain r²SCAN, whose gap is too narrow. The cell has 168 sites, on r²SCAN's lattice, with one mean-value k-point and smooth cutoffs centred on 480 eV (HSE06 and HISS) and 510 eV (DD-r²SCAN and r²SCAN). Each charge's start came from a search of many sites, shapes and spins in r²SCAN and HSE06, on an earlier build. HSE06 relaxed those starts. To find two states that a downhill path joins, one charge's structure is then given the other charge and relaxed. Each method relaxed both states at those spins, and followed each along the line through the minima, with closed shells kept unpolarised. Lower electronic states were searched for at both minima's structures, and not at the other points. The points take a looser SCF tolerance than the default, which moved a test's energy by under 0.2 meV. Where the carrier leaves its orbital on the defect, the difference of the two curves is extended as a straight line. Levels have Kumagai and Oba's correction (Phys. Rev. B 89, 195205), and count from that method's own band edges. The ions beyond the cell are added, as a second vibration that a point charge displaces, to the relaxation energies, Huang–Rhys factors, light, barriers and cross-sections. Cross-sections follow Alkauskas, Yan and Van de Walle (Phys. Rev. B 90, 075202), on each method's anharmonic curves. All take HSE06's electron–phonon coupling with the bands within 26 meV of the edge, uncorrected for the cell's charge, and a point charge's Sommerfeld factor at HSE06's harmonic mean mass. That analysis is by our own code. There is no spin–orbit coupling, dispersion term, vibrational entropy or narrowing of the gap by vibrations.", "lab_check": {"result": "This kind missed most of the marks that were set before it was compared with measurements. Only its levels passed. The figures are HSE06's, mostly for Si, Ge and GaN, and no gate oxide or silicon nitride was checked.", "levels": "Passed in HSE06 and DD-r²SCAN, and missed in the other two. 55 of 57 were found, and missed by 0.13 eV on average (10% of the gap), and by up to 0.67. DD-r²SCAN's missed by 0.13, HISS's by 0.18 and r²SCAN's by 0.28. Differences within a host missed by 0.14 eV, which is 90% of their mean size, though those over 0.2 eV had the right sign in 93% of pairs. The only three in oxides (Ga₂O₃ and ZnO) were all about 0.4 eV too shallow (34 to 71% of their depth). HSE06's gaps of GaN and AlN are 8% too narrow, and the other hybrids' 5 to 16% too wide. Oxides' gaps may be further off.", "relaxation_energies": "Missed. 20 were too large by 0.17 eV on average (53% of the measured mean), as an offset and not a factor, and the other hybrids' were larger still. In GaN about 0.07 eV of that comes from how the measured ones are defined. Changes within a host were good to 28%, and those over 0.1 eV had the right sign in 96% of pairs. Ten phonon energies were 37% too low, largely as they leave out the ions beyond the cell.", "light": "Missed. All 16 energies were too low, by 0.45 eV on average (17%; DD-r²SCAN's missed by 12% and HISS's by 11%) and by up to 1.3 in ZnO, though changes over 0.2 eV within a host all had the right sign. Ten widths in GaN were within 11% on average, but their order was unreliable.", "cross_sections": "Missed badly. 30 of 44 got a value. The 16 that release under three times their relaxation energy were off by a median factor of 10, and by up to 10⁵. The other 14 were off by a median factor of about 6,000, and by up to 10¹⁰ or more, nearly all too low, as were all 7 at attractive centres.", "barriers": "Missed. The cross-sections' own had a value for only 11, which missed by 0.02 eV on average, or as much as their size. Of the 16 classical barriers on the curves, 8 were under 0.1 eV, and the rest were 0.12 to 2.3 eV. So a high barrier or a small cross-section here doesn't show that the real capture is slow."}, "known_error": "A random sample, of 69 levels of 25 defects, was repeated in HSE06 in a cell about twice as large, at one k-point. In gaps over 2 eV the levels moved by 0.3% of the gap on average, the relaxation energies by 1.5% of their mean and the barriers by 5% of theirs. In narrower gaps those were 1.3%, 7% and 27%, the last mostly in a few cases. Cross-sections typically moved under twofold, but at worst by over 10⁵ (in Ge). By the later, fuller set of those repeats, about one in nine distances between the minima, and one in seven Huang–Rhys factors, moved by 10% or more. Searching 26 crossings in all coordinates changed their barriers by about 20% of their mean, and lowered 5 by over 0.1 eV. In a small cell, VASP's HSE06 repeated 172 sums of the two relaxation energies to 0.3% of their mean in the wider gaps, and to 0.5% in the narrower. In one more it ended in another electronic state, and was 55% higher. A barrier that rests on an extended curve is rough. Searching 61 defects again, with three times the random moves, found a lower state at 7 of their 183 stable charges (4%).", "definitions": "Q is the mass-weighted distance along the straight line from the higher charge's minimum (x = 0) to the lower's (x = 1). A charge's relaxation energy is its energy at the other's structure above its own minimum. Its phonon energy is from the cell's curvature along Q about that minimum, and its Huang–Rhys factor counts the phonons in its relaxation. A barrier on the curves is the least classical energy at which the two states meet, with the carrier at its band's edge. Tunnelling or a crossing off the line can make a real activation energy far lower, and a repulsive centre's field adds to it. Marcus's is (released − λ)²/4λ, for the mean relaxation energy λ, where the two are within twofold. A capture is inverted if it releases more than the final charge's relaxation energy. Light's energies are vertical ones, between the level and that band's edge. They're given where they lie in the gap and both charges keep the carrier on the defect, and don't show that it glows. A width is at half height, for a Gaussian. It takes one vibration along the line for all those in the cell, and so is narrower than they would give wherever soft and stiff ones both take part. A cross-section is for direct capture by many phonons alone, into one final structure, and is the coefficient over √(3kT/m), with the density-of-states mass. It leaves out capture through excited or hydrogen-like states, other vibrations, Auger capture and light, so a real one can be far larger. The carrier is taken to be in its band, though many oxides trap holes by themselves. A host's atom between the sites, with an empty site beside it, has sometimes just swung aside by about 1 Å, with its bonds whole. A small v is a vacancy.", "notes_with_values_in_HSE06_unless_they_name_another_method": ["Some of these results are doubtful; see the notes after them."], "band_gap_eV": {"HSE06": 5.77, "DD-r²SCAN": 6.95, "HISS": 6.62, "r²SCAN": 4.99}, "level_above_valence_band_eV": {"HSE06": 0.58, "DD-r²SCAN": 1.04, "HISS": 1.08, "r²SCAN": -0.18}, "distance_between_the_minima_u½Å": {"HSE06": 6.4, "DD-r²SCAN": 6.12, "HISS": 5.98, "r²SCAN": 6.44}, "longest_move_of_an_atom_Å": {"HSE06": 0.72, "DD-r²SCAN": 0.69, "HISS": 0.67, "r²SCAN": 0.72}, "part_of_each_relaxation_energy_from_ions_beyond_the_cell_eV": 0.21, "states": [{"charge": 3, "net_spin_μB": 0, "structure_in_HSE06": "One Ge lies 0.69 Å from a 4-fold site of Si, with 3 N at 1.75 Å. A 3-fold site of N is empty, 2.42 Å from the Ge.", "relaxation_is_a_rough_one_from_an_extended_curve_in": "r²SCAN", "relaxation_energy_eV": {"HSE06": 1.58, "DD-r²SCAN": 1.64, "HISS": 1.73, "r²SCAN": 1.35}, "phonon_energy_meV": {"HSE06": 17, "DD-r²SCAN": 18, "HISS": 18, "r²SCAN": 16}, "Huang_Rhys_factor": {"HSE06": 82.0, "DD-r²SCAN": 83.0, "HISS": 84.0, "r²SCAN": 71.0}}, {"charge": 2, "net_spin_μB": 1, "structure_in_HSE06": "One Ge lies on a 4-fold site of Si, with 3 N at 1.82 to 1.83 Å. A 3-fold site of N is empty, 1.69 Å from the Ge.", "relaxation_energy_eV": {"HSE06": 2.3, "DD-r²SCAN": 2.3, "HISS": 2.28, "r²SCAN": 2.25}, "phonon_energy_meV": {"HSE06": 25, "DD-r²SCAN": 26, "HISS": 27, "r²SCAN": 24}, "Huang_Rhys_factor": {"HSE06": 84.0, "DD-r²SCAN": 81.0, "HISS": 79.0, "r²SCAN": 88.0}}], "electron_capture": {"reaction": "Ge_Si–v_N(+3) + e⁻ → Ge_Si–v_N(+2)", "centre": "attractive", "energy_released_eV": {"HSE06": 5.19, "DD-r²SCAN": 5.91, "HISS": 5.54, "r²SCAN": 5.17}, "barrier_rests_on_an_extended_curve_in": "HSE06, DD-r²SCAN, HISS and r²SCAN", "barrier_on_the_curves_eV": {"HSE06": "1.1 to 2.0, by where the extension begins", "DD-r²SCAN": "over 2.5", "HISS": "1.4 to 2.2, by where the extension begins", "r²SCAN": "1.1 to 1.9, by where the extension begins"}, "Marcus's_barrier_eV": {"HSE06": 1.36, "DD-r²SCAN": 1.96, "HISS": 1.56, "r²SCAN": 1.57}, "emitted_light_eV": {"HSE06": 2.89, "DD-r²SCAN": 3.61, "HISS": 3.26, "r²SCAN": 2.91}, "its_width_at_0_K_eV": {"HSE06": 0.5, "DD-r²SCAN": 0.53, "HISS": 0.52, "r²SCAN": 0.51}, "doubts_on_the_cross_section": "An attractive centre often captures much faster through its hydrogen-like states.", "direct_multiphonon_cross_section_at_300_K_cm²": {"DD-r²SCAN": "under 1e-24"}, "in_HSE06": {"coupling_eV_per_u½Å": 0.0059, "coupling_taken_at": "Ge_Si–v_N(+2)", "Sommerfeld_factor_at_300_K": 43.0}}, "hole_capture": {"reaction": "Ge_Si–v_N(+2) + h⁺ → Ge_Si–v_N(+3)", "centre": "repulsive", "energy_released_eV": {"HSE06": 0.58, "DD-r²SCAN": 1.04, "HISS": 1.08, "r²SCAN": -0.18}, "barrier_on_the_curves_eV": {"DD-r²SCAN": 0.08, "HISS": 0.09}, "Marcus's_barrier_eV": {"HSE06": 0.24, "DD-r²SCAN": 0.11, "HISS": 0.11, "r²SCAN": 0.54}, "absorbed_light_that_frees_the_carrier_eV": {"HSE06": 2.87, "DD-r²SCAN": 3.34, "HISS": 3.37, "r²SCAN": 2.08}, "doubts_on_the_cross_section": "A point charge overstates the repulsion of so heavy or weakly screened a carrier.", "direct_multiphonon_cross_section_at_300_K_cm²": {"HSE06": "under 1e-24", "DD-r²SCAN": "under 1e-24", "HISS": "under 1e-24", "r²SCAN": "under 1e-24"}, "in_HSE06": {"coupling_eV_per_u½Å": 0.0005, "coupling_taken_at": "Ge_Si–v_N(+3)", "Sommerfeld_factor_at_300_K": 2.1e-07}}, "agreement_between_methods": {"the_level_lies": {"in the gap's lower half": "HSE06, DD-r²SCAN and HISS", "outside the gap": "r²SCAN"}, "the_electron's_capture_is": {"inverted": "HSE06, DD-r²SCAN, HISS and r²SCAN"}, "the_hole's_capture_is": {"not inverted": "HSE06, DD-r²SCAN, HISS and r²SCAN"}, "range_of_λ_among_the_hybrids_as_percent_of_its_mean": 3}, "atoms_in_HSE06": {"orbital_that_takes_the_carrier": "By Löwdin's projections at x = 0.5 and one k-point, which can make like atoms differ, it has 44% on Ge1 (mostly p), 9% on N1 (mostly p), 8% on Si1 (mostly p), 7% on Si2 (mostly p), 6% on N2 (mostly p) and 6% on N3 (mostly p), and 2% on the half of the atoms that is furthest from the defect.", "bonds_and_near_distances_that_change_most_Å_from_+3_to_+2": ["Si1–Ge1 4.193 → 3.388", "Si2–Ge1 4.207 → 3.471", "Si2–Si1 4.221 → 3.928", "N1–Ge1 1.745 → 1.826", "N3–Ge1 1.749 → 1.822", "N2–Ge1 1.749 → 1.822", "N1–Si5 1.759 → 1.732", "Si4–N1 1.759 → 1.732", "Si3–N2 1.755 → 1.730"], "shortest_distances_between_a_vacancy's_neighbours_Å": ["Si–Ge 4.19 → 3.39 (3.00 in the perfect crystal)", "Si–Ge 4.21 → 3.47 (3.00 in the perfect crystal)", "Si–Si 4.22 → 3.93 (3.00 in the perfect crystal)"], "columns": "atom | place at x = 0, in Å from the defect's middle | move to x = 1, in Å | moments at x = 0 and 1, in μB | Bader charges likewise", "nearest_atoms": ["Ge1 | 1.11 0.48 0.00 | -0.64 -0.33 0.00 | 0.00 0.40 | 2.13 1.66", "N1 | 0.27 2.01 0.00 | 0.02 -0.04 0.00 | 0.00 0.09 | -2.06 -2.12", "N2 | 1.42 -0.28 -1.54 | -0.05 -0.01 0.02 | 0.00 0.06 | -2.06 -2.12", "N3 | 1.42 -0.28 1.54 | -0.05 -0.01 -0.02 | 0.00 0.06 | -2.06 -2.12", "Si1 | -1.37 -2.90 0.00 | 0.04 0.19 0.00 | 0.00 0.07 | 3.09 3.04", "Si2 | -3.07 0.96 0.00 | 0.15 -0.08 0.00 | 0.00 0.06 | 3.09 3.05", "Si3 | 3.00 -1.03 -1.50 | -0.05 0.06 0.04 | 0.00 0.01 | 3.19 3.19", "Si4 | 0.26 2.93 1.50 | 0.03 -0.04 -0.03 | 0.00 0.01 | 3.20 3.19", "Si5 | 0.26 2.94 -1.50 | 0.03 -0.04 0.03 | 0.00 0.01 | 3.20 3.19"]}, "curves_in_HSE06": {"columns": "x | Q in u½Å | the cell's energy in eV above its own minimum, of Ge_Si–v_N(+3) | of Ge_Si–v_N(+2). Brackets mark a point that the curve leaves out, as one charge's electrons are changing their state there or before it, and a dash one that wasn't obtained.", "points": ["-1.14 | -7.31 | 2.606 | –", "-0.87 | -5.59 | 1.425 | –", "-0.61 | -3.90 | 0.637 | –", "-0.32 | -2.06 | 0.161 | (2.057)", "0.00 | 0.00 | 0.000 | 2.089", "0.17 | 1.07 | 0.038 | 1.621", "0.33 | 2.13 | 0.149 | 1.136", "0.50 | 3.20 | 0.334 | 0.690", "0.67 | 4.27 | 0.599 | 0.326", "0.83 | 5.33 | 0.948 | 0.085", "1.00 | 6.40 | 1.373 | 0.000", "1.22 | 7.78 | (1.967) | 0.149", "1.43 | 9.17 | (2.459) | 0.585", "1.68 | 10.78 | – | 1.096", "2.10 | 13.46 | – | 2.511"]}, "repeats": {"HSE06_in_84_sites_at_one_k_point": {"level_above_valence_band_eV": 0.7, "distance_u½Å": 6.39, "relaxation_energies_eV": [1.65, 2.32], "barriers_eV": {"electron": "1.0 to 1.8, by where the extension begins", "hole": 0.2}, "sum_of_that_cell's_own_two_relaxation_energies_at_those_structures_eV": {"HSE06 in our DFT code": 3.455, "HSE06 in VASP 6.6.1, at 600 eV": 3.443}}}, "host_crystal": {"primitive_cell_Å": ["0.0000 0.0000 -2.9061", "3.8027 -6.5865 0.0000", "-7.6055 0.0000 0.0000"], "supercell_matrix": [[0, 2, 1], [0, 1, -1], [-4, -1, 0]], "nearest_image_Å": 13.2, "means_over_directions_in_r²SCAN": {"optical_permittivity": 4.02, "static_permittivity": 7.75, "mean_longitudinal_optical_phonon_meV": 130}, "masses_of_one_band_and_valley_in_HSE06": {"electron": {"density_of_states": 0.71, "harmonic_mean": 0.47}, "hole": {"density_of_states": 1.0, "harmonic_mean": 0.96}}}, "notes_on_the_results": {"notes_with_values_in_HSE06_unless_they_name_another_method": ["Ge_Si–v_N(+2) is never the lowest charge (a negative U), by at least 0.41 eV: +3 and +1 are equal at 0.17 eV from the valence band's edge, though their lowest states and its own aren't all on one kind of site.", "In HSE06, DD-r²SCAN, HISS and r²SCAN an atom moves by over 0.6 Å, so one straight vibration describes the change only roughly.", "In r²SCAN the level lies outside the gap, so one of the two charges would give up its carrier to a band."]}, "run_times": ["HSE06 relaxation and search for lower electronic states in our DFT code, 3 runs (167 atoms): 19 to 28 s each on one H200.", "HSE06 in our DFT code: both charges' relaxations, the points of both curves, and the searches for lower electronic states, 2 runs (83 to 167 atoms): 70 to 125 s each on one H200.", "HSE06 relaxation of the perfect supercell, and band edges in the primitive cell, in our DFT code, 2 runs (84 to 168 atoms): 14 to 27 s each on one H200.", "HSE06 electron–phonon couplings with the band edges in our DFT code (167 atoms): 85 s on one H200.", "DD-r²SCAN in our DFT code: both charges' relaxations, the points of both curves, and the searches for lower electronic states (167 atoms): 204 s on one H200.", "DD-r²SCAN relaxation of the perfect supercell, and band edges in the primitive cell, in our DFT code (168 atoms): 17 s on one H200.", "HISS in our DFT code: both charges' relaxations, the points of both curves, and the searches for lower electronic states (167 atoms): 200 s on one H200.", "HISS relaxation of the perfect supercell, and band edges in the primitive cell, in our DFT code (168 atoms): 37 s on one H200.", "r²SCAN in our DFT code: both charges' relaxations, the points of both curves, and the searches for lower electronic states (167 atoms): 311 s on 32 vCPUs (AMD EPYC).", "r²SCAN relaxation of the perfect supercell, and band edges in the primitive cell, in our DFT code (168 atoms): 12 s on 32 vCPUs (AMD EPYC)."]}